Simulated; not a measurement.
{"subject": "A step of wet etching: the Ge–F bond of [GeF₄–F]⁻, attacked in water by H₃O⁺ (hydrolysis), with 3 further water molecules", "context": "The molecule can be a dissolved product of etching. The etchant is met in acid baths. Clusters and etchants are crossed systematically, so this needn't be a workable etch, and one step's rate isn't a film's etch rate.", "cluster_smiles": "[F][Ge-:1]([F])([F])([F])[F:2]", "etchant_smiles": "[OH3+:3]", "numbered_atoms": "1 is the centre, 2 leaves it, and 3 or an atom like it attacks. Protons on N, O, S and halogens are free to move, so the names are of the starting forms.", "total_charge": 0, "method": {"search": "A learned potential (OrbMol-v2), with a correction for the solvent that we fitted to DFT, searched at random for the complexes, intermediates and saddles, with protons passing directly or by way of the other molecules. It kept only paths on which the named etchant breaks the named bond, though a water may bind the centre too, and which leave the cluster's other bonds whole. So an attack by another of the molecules, on another bond or on a capping group may be faster. Most of that search ran on a quicker network that we taught to copy the potential, which then refined the lowest. All structures are closed shells, so no path by way of radicals, or of the solid's own electrons and holes, was searched.", "structures_and_vibrations": "B3LYP-D4 in PySCF, in a C-PCM continuum of water with SMD's radii (but at least 2 Å for metals), then converged the lowest candidates, followed each saddle downhill to both its ends by relaxations in short steps, and gave the vibrations, by differences of its forces. Its basis is def2-SVP on H to F, and def2-TZVP on heavier atoms without the main groups' f functions, with diffuse functions on N, chalcogens and halogens. Every structure, vibration and energy here is from DFT or beyond. ", "energies": "Final energies are single points by PySCF, in the def2-TZVPD basis with density fitting, in SMD's continuum of water at 25 °C, with SMD18's radii for Br and I and at least 2 Å for each metal. Elements past Kr have def2's scalar-relativistic core potentials, and there is no other relativity, no spin–orbit coupling and no counterpoise correction. The second continuum is C-PCM, with 1.2 times the van der Waals radii (1.32 Å for H, and at least 2.4 Å for metals) and no surface tensions. The values in a vacuum are on the same structures. There most ions with two or more negative charges don't bind their last electrons, which only the basis holds in. CCSD(T) is a composite estimate of its basis limit in a vacuum, with ωB97M-V's solvation energy added: Hartree–Fock in quadruple zeta, MP2's correlation extrapolated from triple and quadruple zeta (both by PySCF), and Psi4's DLPNO-CCSD(T) less its local MP2 in triple zeta, with its normal cut-offs, but for a tight one on pairs and looser ones on triples. The bases are jun-cc-pV(n+d)Z for H, B to F and Al to Cl, cc-pwCVnZ for the d block, and aug-cc-pwCVnZ less its highest diffuse shell for the heavier p block, with core potentials from Cu on. The d block's outer cores and the heavier p block's d shells are correlated, and other cores are frozen. On 14 small reactions of ours, the local approximation was 0.014 eV (0.6% of their mean size) from canonical CCSD(T) on average, and at most 0.04 eV (3%), and bound every complex a little too weakly.", "charges_and_bond_orders": "Charges, Wiberg's bond orders (both in intrinsic atomic orbitals) and frontier levels are ωB97M-V's in SMD. Atoms are numbered by their lines in that point's own structure, and angles are in degrees.", "free_energies": "A free energy adds to each method's energy the zero-point and thermal terms of a rigid rotor and harmonic oscillator, with Grimme's free-rotor entropy for soft modes, at 1 mol/L. Each state is the lowest arrangement that was found for it, with no symmetry number or entropy of conformers, so values are for one bond. Changes of conformer and of hydrogen bonds, the moves of protons away from an intermediate's centre or within the reactants' and products' complexes, and a metal's uptake of water are all taken to be fast.", "barriers_and_rates": "The barrier is the largest rise in free energy along the path, from the separate reactants, their complex, or any intermediate that is reached before that rise's top. B3LYP-D4, with estimated thermal terms, judges which minima off the path are so reached. But where such a minimum seemed deep enough to raise the barrier, and its way in lay within about 30 kJ/mol of that top, ωB97M-V at 25 °C settles it for all methods. Every method's barrier is along the path that is lowest by ωB97M-V, which needn't be its own lowest. Rates are Eyring's, with no tunnelling or recrossing. The continuum is that of pure water at 25 °C at every temperature, which is a rough stand-in for a hot or concentrated bath, and its own entropy is counted in the energy. Bringing molecules together costs a gas's entropy here, so a barrier from the separate reactants probably grows too fast with temperature, by roughly 15 kJ/mol in 100 K, and these rates give no reliable activation energy."}, "known_errors": "These calculations missed their check against measurements, in every method. On 31 measured rates of molecules in water, ωB97M-V's barriers are 13 kJ/mol (17%) off on average, which is over a hundredfold in rate. It orders 49 of 53 clearly different pairs of molecules' rates rightly, but its differences are about as far off as the measured ones are large. Against 19 etch rates of Si, Ge and their compounds, each taken as one site's barrier, it's 27 kJ/mol (30%) off, and orders only 16 of 21 clear pairs rightly, so it doesn't predict selectivities. Its 22 activation energies are 30 kJ/mol (51%) too low on average. No molecule tested an oxidation, fluoride's attack on Si, or any bond of Si or Ge but Si–O, and nothing tested HfO₂, ZrO₂, a low-k film or any III–V compound but AlN. Water's own path also runs in such a bath, so a barrier above water's doesn't mean that this etchant slows the step. In our own tests, three new searches in place of the one, with an earlier and less thorough way of following them up, moved 102 barriers by 4 kJ/mol (6%) on average, 13 of them by over 10, and by at most 26. Converging and vibrating the structures again in a triple-zeta basis on every atom moved 21 smaller cases' barriers by 1.2 kJ/mol (1.4%) on average, and by at most 4. The forces leave out the grid's response. Adding it, on a finer grid, moved 34 structures' free energies by 0.3 kJ/mol on average (0.4% of a typical barrier), and by at most 3.", "separate_reactants": {"about": "The zero of every level is the cluster alone at 1 mol/L, and the etchant together with its waters at 1 mol/L, each in the continuum.", "cluster": {"centre": "Ge2", "centre's_charge": 1.98, "centre's_neighbours": [{"atoms": "Ge2–F6", "group": "F, which leaves", "length_ang": 1.768, "bond_order": 0.61, "charge": -0.58, "hydrogen_bonds_accepted": 0}, {"atoms": "Ge2–F1", "group": "F", "length_ang": 1.768, "bond_order": 0.61, "charge": -0.58, "hydrogen_bonds_accepted": 0, "angle_from_the_leaving_atom": 120}, {"atoms": "Ge2–F3", "group": "F", "length_ang": 1.801, "bond_order": 0.56, "charge": -0.61, "hydrogen_bonds_accepted": 0, "angle_from_the_leaving_atom": 90}, {"atoms": "Ge2–F4", "group": "F", "length_ang": 1.801, "bond_order": 0.56, "charge": -0.61, "hydrogen_bonds_accepted": 0, "angle_from_the_leaving_atom": 90}, {"atoms": "Ge2–F5", "group": "F", "length_ang": 1.768, "bond_order": 0.61, "charge": -0.58, "hydrogen_bonds_accepted": 0, "angle_from_the_leaving_atom": 120}], "highest_filled_eV": -12.819, "lowest_empty_eV": 0.613}, "etchant_with_its_waters": {"molecules": "H₃O⁺ + 3 H₂O", "highest_filled_eV": -12.24, "imaginary_modes_counted_as_real_per_cm": ["30i"]}}, "mechanism": "associative: the centre takes a new group, and the bond breaks afterwards", "lowest_path_found": [{"point": "the reactants' complex", "molecules": "GeF₅⁻ + H₃O⁺ + 3 H₂O", "free_energy_at_25_C_kJ_per_mol": {"ωB97M-V": 26.8, "PBE0-D3(BJ)": 22.8, "r²SCAN-D4": 20.8, "LC-ωPBE-D3(BJ)": 31.1, "ωB97M-V in C-PCM": 27.9}, "energy_without_thermal_terms_by_ωB97M-V_kJ_per_mol": -36.4, "centre": "Ge2", "centre's_charge": 1.98, "centre's_neighbours": [{"atoms": "Ge2–F6", "group": "F, which leaves", "length_ang": 1.788, "bond_order": 0.58, "charge": -0.6, "hydrogen_bonds_accepted": 0}, {"atoms": "Ge2–F1", "group": "F", "length_ang": 1.758, "bond_order": 0.63, "charge": -0.57, "hydrogen_bonds_accepted": 0, "angle_from_the_leaving_atom": 92}, {"atoms": "Ge2–F3", "group": "F", "length_ang": 1.774, "bond_order": 0.6, "charge": -0.56, "hydrogen_bonds_accepted": 1, "angle_from_the_leaving_atom": 90}, {"atoms": "Ge2–F4", "group": "F", "length_ang": 1.772, "bond_order": 0.6, "charge": -0.56, "hydrogen_bonds_accepted": 1, "angle_from_the_leaving_atom": 90}, {"atoms": "Ge2–F5", "group": "F", "length_ang": 1.81, "bond_order": 0.54, "charge": -0.58, "hydrogen_bonds_accepted": 1, "angle_from_the_leaving_atom": 178}]}, {"point": "saddle 1", "what": "Between the two ends of its descents, Ge2–O10 forms.", "unstable_mode_per_cm": "44i", "that_mode_mostly_changes": ["Ge2–O10"], "free_energy_at_25_C_kJ_per_mol": {"ωB97M-V": 33.3, "PBE0-D3(BJ)": 33.0, "r²SCAN-D4": 27.1, "LC-ωPBE-D3(BJ)": 39.0, "ωB97M-V in C-PCM": 34.6}, "energy_without_thermal_terms_by_ωB97M-V_kJ_per_mol": -30.0, "centre": "Ge2", "centre's_charge": 1.96, "centre's_neighbours": [{"atoms": "Ge2–F6", "group": "F, which leaves", "length_ang": 1.759, "bond_order": 0.62, "charge": -0.58, "hydrogen_bonds_accepted": 0}, {"atoms": "Ge2–F1", "group": "F", "length_ang": 1.78, "bond_order": 0.59, "charge": -0.56, "hydrogen_bonds_accepted": 1, "angle_from_the_leaving_atom": 112}, {"atoms": "Ge2–F3", "group": "F", "length_ang": 1.814, "bond_order": 0.54, "charge": -0.58, "hydrogen_bonds_accepted": 1, "angle_from_the_leaving_atom": 92}, {"atoms": "Ge2–F4", "group": "F", "length_ang": 1.789, "bond_order": 0.58, "charge": -0.6, "hydrogen_bonds_accepted": 0, "angle_from_the_leaving_atom": 94}, {"atoms": "Ge2–F5", "group": "F", "length_ang": 1.767, "bond_order": 0.61, "charge": -0.57, "hydrogen_bonds_accepted": 0, "angle_from_the_leaving_atom": 113}, {"atoms": "Ge2–O10", "group": "OH₂", "length_ang": 3.233, "bond_order": 0.03, "charge": -0.72, "hydrogen_bonds_accepted": 1, "angle_from_the_leaving_atom": 169}], "other_imaginary_modes_counted_as_real_per_cm": ["111i"]}, {"point": "intermediate 1", "what": "an adduct", "molecules": "GeH₂OF₅⁻ + H₃O⁺ + 2 H₂O", "free_energy_at_25_C_kJ_per_mol": {"ωB97M-V": 2.9, "PBE0-D3(BJ)": 8.5, "r²SCAN-D4": -3.5, "LC-ωPBE-D3(BJ)": 11.4, "ωB97M-V in C-PCM": 14.9}, "energy_without_thermal_terms_by_ωB97M-V_kJ_per_mol": -72.7, "centre": "Ge2", "centre's_charge": 1.89, "centre's_neighbours": [{"atoms": "Ge2–F6", "group": "F, which leaves", "length_ang": 1.843, "bond_order": 0.49, "charge": -0.58, "hydrogen_bonds_accepted": 1}, {"atoms": "Ge2–F1", "group": "F", "length_ang": 1.804, "bond_order": 0.54, "charge": -0.62, "hydrogen_bonds_accepted": 0, "angle_from_the_leaving_atom": 173}, {"atoms": "Ge2–F3", "group": "F", "length_ang": 1.806, "bond_order": 0.55, "charge": -0.62, "hydrogen_bonds_accepted": 0, "angle_from_the_leaving_atom": 89}, {"atoms": "Ge2–F4", "group": "F", "length_ang": 1.829, "bond_order": 0.51, "charge": -0.59, "hydrogen_bonds_accepted": 1, "angle_from_the_leaving_atom": 88}, {"atoms": "Ge2–F5", "group": "F", "length_ang": 1.797, "bond_order": 0.56, "charge": -0.61, "hydrogen_bonds_accepted": 0, "angle_from_the_leaving_atom": 92}, {"atoms": "Ge2–O8", "group": "OH₂", "length_ang": 2.01, "bond_order": 0.4, "charge": -0.67, "hydrogen_bonds_accepted": 0, "angle_from_the_leaving_atom": 88}]}, {"point": "saddle 2", "what": "Between the two ends of its descents, Ge2–F6 breaks, H13 moves from O7 to F6 and H18 moves from O8 to O10.", "unstable_mode_per_cm": "64i", "that_mode_mostly_changes": ["Ge2–F6"], "free_energy_at_25_C_kJ_per_mol": {"ωB97M-V": 57.2, "PBE0-D3(BJ)": 57.0, "r²SCAN-D4": 49.4, "LC-ωPBE-D3(BJ)": 63.0, "ωB97M-V in C-PCM": 58.2}, "energy_without_thermal_terms_by_ωB97M-V_kJ_per_mol": -7.1, "centre": "Ge2", "centre's_charge": 1.9, "centre's_neighbours": [{"atoms": "Ge2–F6", "group": "FH, which leaves", "length_ang": 2.673, "bond_order": 0.09, "charge": -0.53, "hydrogen_bonds_accepted": 0}, {"atoms": "Ge2–F1", "group": "F", "length_ang": 1.823, "bond_order": 0.52, "charge": -0.6, "hydrogen_bonds_accepted": 1, "angle_from_the_leaving_atom": 85}, {"atoms": "Ge2–F3", "group": "F", "length_ang": 1.782, "bond_order": 0.59, "charge": -0.59, "hydrogen_bonds_accepted": 0, "angle_from_the_leaving_atom": 75}, {"atoms": "Ge2–F4", "group": "F", "length_ang": 1.805, "bond_order": 0.56, "charge": -0.61, "hydrogen_bonds_accepted": 0, "angle_from_the_leaving_atom": 83}, {"atoms": "Ge2–F5", "group": "F", "length_ang": 1.77, "bond_order": 0.59, "charge": -0.59, "hydrogen_bonds_accepted": 0, "angle_from_the_leaving_atom": 176}, {"atoms": "Ge2–O8", "group": "OH", "length_ang": 1.814, "bond_order": 0.67, "charge": -0.81, "hydrogen_bonds_accepted": 1, "angle_from_the_leaving_atom": 78}], "other_changing_bonds": [{"atoms": "F6–H13", "length_ang": 0.994, "bond_order": 0.59}, {"atoms": "O7–H13", "length_ang": 1.477, "bond_order": 0.22}, {"atoms": "O8–H18", "length_ang": 1.477, "bond_order": 0.2}, {"atoms": "O10–H18", "length_ang": 1.04, "bond_order": 0.62}]}, {"point": "the products' complex", "molecules": "GeH₄O₂F₄ + HF + 2 H₂O", "free_energy_at_25_C_kJ_per_mol": {"ωB97M-V": 16.5, "PBE0-D3(BJ)": 20.4, "r²SCAN-D4": 9.9, "LC-ωPBE-D3(BJ)": 22.9, "ωB97M-V in C-PCM": 21.3}, "energy_without_thermal_terms_by_ωB97M-V_kJ_per_mol": -52.6, "centre": "Ge2", "centre's_charge": 1.88, "centre's_neighbours": [{"atoms": "Ge2–F6", "group": "FH, which leaves", "length_ang": 3.936, "bond_order": 0, "charge": -0.57, "hydrogen_bonds_accepted": 1}, {"atoms": "Ge2–F1", "group": "F", "length_ang": 1.794, "bond_order": 0.57, "charge": -0.61, "hydrogen_bonds_accepted": 0}, {"atoms": "Ge2–F3", "group": "F", "length_ang": 1.812, "bond_order": 0.52, "charge": -0.59, "hydrogen_bonds_accepted": 1}, {"atoms": "Ge2–F4", "group": "F", "length_ang": 1.791, "bond_order": 0.57, "charge": -0.61, "hydrogen_bonds_accepted": 0}, {"atoms": "Ge2–F5", "group": "F", "length_ang": 1.801, "bond_order": 0.55, "charge": -0.61, "hydrogen_bonds_accepted": 0}, {"atoms": "Ge2–O8", "group": "OH₂", "length_ang": 1.977, "bond_order": 0.42, "charge": -0.68, "hydrogen_bonds_accepted": 0}, {"atoms": "Ge2–O10", "group": "OH₂", "length_ang": 1.994, "bond_order": 0.41, "charge": -0.67, "hydrogen_bonds_accepted": 0}]}], "barrier": {"at_25_C_kJ_per_mol": {"ωB97M-V": 57.2, "PBE0-D3(BJ)": 57.0, "r²SCAN-D4": 52.9, "LC-ωPBE-D3(BJ)": 63.0, "ωB97M-V in C-PCM": 58.2}, "range_over_the_methods_kJ_per_mol": 10.1, "that_range_as_percent_of_ωB97M-V's_barrier": 18, "by_ωB97M-V_it_runs": "from the separate reactants to saddle 2", "its_parts_by_ωB97M-V_kJ_per_mol": {"energy_in_a_vacuum": -326.1, "the_continuum": 318.9, "zero_point_energy": 6.4, "thermal_enthalpy": -4.9, "minus_T_times_entropy": 62.9}, "the_same_rise_by_the_structures'_B3LYP-D4_kJ_per_mol": 51.9}, "rates": [{"celsius": 25, "barrier_by_ωB97M-V_kJ_per_mol": 57.2, "log10_of_the_rate_per_second_with_1_mol_per_L_of_etchant": {"ωB97M-V": 2.8, "PBE0-D3(BJ)": 2.8, "r²SCAN-D4": 3.5, "LC-ωPBE-D3(BJ)": 1.8, "ωB97M-V in C-PCM": 2.6}, "log10_of_the_dilute_rate_constant_from_the_separate_reactants_by_ωB97M-V_L_per_mol_s": 2.8}, {"celsius": 80, "barrier_by_ωB97M-V_kJ_per_mol": 68.5, "log10_of_the_rate_per_second_with_1_mol_per_L_of_etchant": {"ωB97M-V": 2.7, "PBE0-D3(BJ)": 2.8, "r²SCAN-D4": 3.9, "LC-ωPBE-D3(BJ)": 1.9, "ωB97M-V in C-PCM": 2.6}}, {"celsius": 160, "barrier_by_ωB97M-V_kJ_per_mol": 84.8, "log10_of_the_rate_per_second_with_1_mol_per_L_of_etchant": {"ωB97M-V": 2.7, "PBE0-D3(BJ)": 2.8, "r²SCAN-D4": 3.7, "LC-ωPBE-D3(BJ)": 2.0, "ωB97M-V in C-PCM": 2.6}}], "net_reaction": {"about": "That bond's reaction with the neutral reagent, between separate molecules in the continuum with no explicit water, each at 1 mol/L but for water, which is pure. Against eight measured equilibria, ωB97M-V's net reactions are 28 kJ/mol (109%) too favourable for the four in which HF replaces a borate's OH, and 6 (47%) off on average for the rest. Against the NBS tables (Wagman et al., J. Phys. Chem. Ref. Data 11, Suppl. 2, 1982), ωB97M-V in SMD hydrates a lone HF 14 kJ/mol (43%) too weakly, and a water 4 kJ/mol (16%) too strongly, which by itself makes the side with HF too high.", "smiles": "O + [F][Ge-]([F])([F])([F])[F] >> F + [OH][Ge-]([F])([F])([F])[F]", "free_energy_at_25_C_kJ_per_mol": {"ωB97M-V": 22.4, "PBE0-D3(BJ)": 22.0, "r²SCAN-D4": 25.1, "LC-ωPBE-D3(BJ)": 22.8, "CCSD(T)": 19.6, "ωB97M-V in C-PCM": 20.6}, "energy_without_thermal_terms_by_ωB97M-V_kJ_per_mol": 29.1}, "other_saddles_or_held_points": {"about": "These are the structures' own B3LYP-D4 energies, with no thermal terms, above the reactants' complex. None is on the paths above.", "list": [{"between": ["intermediate 1", "an adduct"], "is_a_saddle": true, "energy_kJ_per_mol": 4.9, "changing_bonds_ang": ["O–H 1.41", "O–H 1.22", "O–H 1.20", "O–H 1.07"]}, {"between": ["intermediate 1", "an adduct"], "is_a_saddle": true, "energy_kJ_per_mol": 34.4, "changing_bonds_ang": ["F–H 1.01", "O–H 1.43", "O–H 2.69", "O–H 1.49", "O–H 1.04"]}, {"between": ["the products' complex", "an adduct"], "is_a_saddle": true, "energy_kJ_per_mol": 34.5, "changing_bonds_ang": ["Ge–F 2.49"]}, {"between": ["an adduct", "an adduct"], "is_a_saddle": true, "energy_kJ_per_mol": 35.7, "changing_bonds_ang": ["Ge–F 2.04", "F–H 1.16", "O–H 1.20"]}, {"between": ["the products' complex", "an adduct"], "is_a_saddle": true, "energy_kJ_per_mol": 40.9, "changing_bonds_ang": ["Ge–F 2.49", "F–H 1.09", "O–H 1.27"]}]}, "starts_in_the_search": 9376, "doubts": ["Some of these results are doubtful; see the notes after them."], "series": ["[MF₄–F]⁻, in which what changes is the element M", "[GeF₄–F]⁻ with each etchant"], "structures_ang": {"the separate cluster": ["F 0.041 0.384 -1.724", "Ge 0.000 0.000 0.001", "F -0.910 -1.513 -0.354", "F 0.907 1.513 0.363", "F 1.306 -0.955 0.715", "F -1.343 0.570 0.999"], "the reactants' complex": ["F -1.090 -0.694 3.846", "Ge -0.795 -0.696 2.112", "F 0.576 -1.620 1.469", "F -1.848 0.279 1.072", "F 0.298 0.737 2.291", "F -1.861 -2.112 1.877", "O -1.807 0.988 -1.643", "O 0.727 0.589 -1.837", "O 1.045 -1.903 -1.292", "O 1.705 1.812 0.190", "H -2.337 0.393 -2.197", "H -1.988 0.714 -0.723", "H -0.287 0.741 -1.811", "H 0.884 -0.407 -1.652", "H 1.125 1.107 -1.042", "H 0.949 -1.948 -0.321", "H 1.937 -2.236 -1.480", "H 1.214 1.488 0.975", "H 1.553 2.770 0.167"], "saddle 1": ["F -1.551 1.041 -0.883", "Ge -0.603 0.104 -2.063", "F -0.950 -1.373 -1.068", "F -0.180 1.629 -2.897", "F 1.078 -0.428 -2.168", "F -1.597 -0.475 -3.393", "O 0.741 -2.316 0.860", "O 0.687 0.030 1.885", "O -1.823 0.576 1.847", "O 1.429 1.589 -0.034", "H 1.608 -2.578 0.511", "H 0.187 -2.131 0.072", "H 1.039 0.654 1.158", "H -0.320 0.222 1.943", "H 1.543 2.517 0.227", "H -1.931 0.701 0.883", "H 0.773 -0.926 1.513", "H -2.392 -0.177 2.074", "H 2.262 1.341 -0.466"], "intermediate 1": ["F -0.481 -0.802 3.201", "Ge 0.372 -1.148 1.649", "F -0.529 -2.699 1.438", "F 1.202 0.480 1.734", "F 1.767 -1.957 2.443", "F 1.104 -1.371 -0.027", "O -1.630 -0.175 -1.856", "O -1.161 -0.186 0.776", "O 0.903 0.484 -1.813", "O 1.017 2.378 -0.172", "H -1.348 -0.276 -0.203", "H -1.835 -1.007 -2.316", "H -2.332 0.449 -2.110", "H -2.004 -0.318 1.243", "H 0.968 1.341 -1.207", "H 1.126 -0.268 -1.191", "H -0.076 0.334 -2.002", "H 1.116 1.819 0.632", "H 1.820 2.921 -0.220"], "saddle 2": ["F -0.228 0.632 1.560", "Ge -1.243 -0.881 1.595", "F -2.672 0.172 1.762", "F -2.348 -2.271 1.270", "F -0.901 -1.274 3.286", "F -1.908 -0.210 -0.906", "O -0.608 1.876 -0.823", "O 0.070 -1.685 0.636", "O 1.828 1.110 -1.840", "O 2.239 -0.801 -0.285", "H -0.400 1.815 0.133", "H -1.066 2.723 -0.958", "H -1.441 0.665 -0.966", "H -0.203 -2.548 0.286", "H 0.945 1.481 -1.602", "H 1.750 0.805 -2.758", "H 2.784 -0.480 0.455", "H 1.336 -1.141 0.104", "H 2.064 0.010 -0.947"], "the products' complex": ["F 2.568 0.473 -1.313", "Ge 1.099 1.283 -0.679", "F -0.003 0.233 -1.661", "F 1.119 2.571 -1.924", "F 2.015 2.277 0.510", "F -2.349 0.537 1.067", "O 0.254 -2.540 0.408", "O 0.947 -0.051 0.772", "O -1.976 -1.213 -0.492", "O -0.561 2.111 0.053", "H 0.720 -3.038 -0.285", "H -1.401 -0.737 -1.130", "H 0.335 -3.076 1.215", "H 0.737 -1.024 0.581", "H 1.685 -0.022 1.406", "H -1.351 -1.860 -0.086", "H -2.216 -0.287 0.398", "H -0.381 2.847 0.664", "H -1.238 1.515 0.496"]}, "notes_on_the_results": {"doubts": ["For saddle 1: a further imaginary mode of 111i cm⁻¹ remained, though it was pushed along that mode and relaxed again."]}, "run_times": ["search by a learned potential (OrbMol-v2) plus a model of solvation, 2 runs (13 to 19 atoms): 310 to 890 s each on 16 vCPUs (AMD EPYC).", "convergence of saddles, with the descents to their ends, by B3LYP-D4 in C-PCM water, in PySCF, 9 runs (19 atoms): 267 to 681 s each on 8 vCPUs (AMD EPYC, Intel Xeon).", "relaxation of the lowest candidates by B3LYP-D4 in C-PCM water, in PySCF, 3 runs (19 atoms): 248 to 388 s each on 8 vCPUs (AMD EPYC, Intel Xeon).", "vibrations by B3LYP-D4 in C-PCM water, in PySCF, 5 runs (19 atoms): 314 to 538 s each on 16 vCPUs (AMD EPYC, Intel Xeon).", "def2-TZVPD single points in PySCF, in four functionals in SMD water, and in ωB97M-V also in C-PCM and a vacuum, 15 runs (2 to 19 atoms): 11 to 608 s each on 4 vCPUs (AMD EPYC, Intel Xeon).", "search by a learned potential (OrbMol-v2) plus a model of solvation, 4 runs (2 to 7 atoms): 10 to 29 s each on 4 vCPUs (AMD EPYC, Intel Xeon).", "relaxation of the lowest candidates by B3LYP-D4 in C-PCM water, in PySCF, 6 runs (2 to 13 atoms): 12 to 107 s each on 4 vCPUs (AMD EPYC, Intel Xeon).", "vibrations by B3LYP-D4 in C-PCM water, in PySCF, 6 runs (2 to 13 atoms): 7 to 149 s each on 4 vCPUs (AMD EPYC, Intel Xeon)."]}